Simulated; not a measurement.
{"formula": "BaHfN2", "space_group": "P4/nmm", "property": "point defect", "of": {"defect": "La on Ba's site"}, "method": {"name": "HSE06 supercell at one k-point, with the atoms held where r²SCAN left them after a search in PBEsol, and corrected for its size", "program": "VASP 6.6.1, with our DFT code for the band gap and the permittivities, and pydefect 0.10.1 for the correction", "known_error": "Twenty donors' levels were 0.13 eV from measured ones on average, but the eight deeper than 0.1 eV were 0.3 off and the worst 1.2."}, "notes": ["Charges from +1 to −1 were calculated, in a supercell of 64 atoms whose images lie 11.7 Å apart. There, at one mean-value k-point, away from Γ, VASP relaxed eight defect structures with PBEsol, and then, with r²SCAN, the best at each charge that the defect held. A relaxation stops, often at its first step in the second functional, once it is predicted to gain under 4 meV more in the first or 8 meV in the second, and that gain is counted. One that runs out of steps may have up to 50 meV left. The size correction (after Kumagai and Oba) uses a static permittivity of 20 to 31 by axis.", "Only the nearest neighbours are listed, so longer bonds may be left out.", "A shallow level's depth isn't the hybrid's own, since the model takes its mass and permittivity from the study in r²SCAN.", "The remaining notes are on the crystal's structure and ground state.", "The gap in r²SCAN is typically 20 to 30% too narrow, by our tests."], "caution": "Some of these results are doubtful; see the notes after them.", "structure": {"origin_choice": 2, "cell": {"a": 4.132, "c": 8.394}, "sites": [["Ba", "2c", 0.25, 0.25, 0.3486], ["Hf", "2c", 0.25, 0.25, 0.9145], ["N", "2a", 0.75, 0.25, 0], ["N", "2c", 0.25, 0.25, 0.679]], "relaxed_in": "r²SCAN", "starting_structure": "a calculated one from the Materials Project"}, "values": {"host_band_gap_eV": 2.29, "stable_charges": [1, 0], "transition_levels": [{"charges": "+1/0", "above_valence_band_eV": 2.29, "below_conduction_band_eV": 0.0, "kind": "shallow donor"}]}, "ground_state": {"method": "r²SCAN", "program": "our DFT code", "energy_above_hull_meV_per_atom": 0, "magnetic_order": "none"}, "notes_on_the_results": {"notes": ["VASP then ran HSE06 on two of the defect's structures and on the perfect cell, with the atoms held. Those are the states that were stable in r²SCAN or might become so, and the hybrid hasn't tested any other charge. The valence-band top is the perfect cell's highest level, moved by r²SCAN's step from its k-point to the true top, and the gap of 2.3 eV is HSE06's by our DFT code. These values leave out spin–orbit coupling, which narrows the ground state's gap by 0.07 eV.", "As the Fermi level rises through the gap, the defect's charge goes from +1 to 0. (+1/0) is shallow: no deeper state of its electron was found, and a hydrogen-like model with a calculated band mass of 0.33 free-electron masses binds it by under 0.01 eV. No negative state was found to be stable in the gap.", "Counting from the valence-band top, the study from r²SCAN's energies, in the same gap, has (+1/0) shallow, under 0.01 eV from the conduction-band bottom by a hydrogen-like model.", "At a charge of +1, it has 5 N at 2.54 to 2.70 Å, where Ba had 5 N at 2.77 to 2.93 Å.", "In HSE06 some of the charge is in a band at a charge of 0, so that state is left out.", "Where La has a partly filled d or f shell, its levels are less sure, since its structures and spins are r²SCAN's, and a hybrid too can misplace such a shell. At a charge of −1 the extra electrons spread widely from each of the search's usual starting structures that settled in PBEsol, whose conduction band lies too low. So four distorted starting structures were relaxed again at a k-point where that band lies 0.69 eV higher. None gave a settled structure with those electrons localised in the gap. A DX centre isn't ruled out.", "These further numbers aren't settled. A state at a charge of 0 isn't counted, since some of the charge is in a band. If it is counted, then by HSE06's own states, at +1 and 0, (+1/0) lies 0.29 eV inside the conduction band. The energy of so spread an electron depends on the cell. At its one k-point, the perfect crystal's lowest empty level lies 0.51 eV above the conduction-band bottom, and the electron gains up to 0.11 eV by exchange with itself."]}, "run_times": {"this_property": ["Our DFT code, r²SCAN single point (8 atoms, 64 k-points): 10 s on 4 vCPUs (Intel Xeon Platinum 8488C).", "Our DFT code, HSE06 single point with band energies (8 atoms, 64 k-points, bands at 1 k-point): 25 s on 16 vCPUs (AMD EPYC).", "Our DFT code, r²SCAN single point with band energies (8 atoms, 128 k-points, bands at 4 k-points): 8 s on 4 vCPUs (AMD EPYC).", "Our DFT code, r²SCAN DFPT Γ-point phonons, permittivity and Born charges with their ground state (8 atoms, 100 k-points, further k-points of its own for the field's response): 25 s on 16 vCPUs (AMD EPYC).", "pydefect, finite-size charge corrections, 9 runs: 2 to 3 s each on 4 vCPUs, summing to 23 s.", "Its runs, timed or not, include those on the perfect crystal, and the semilocal search for the defect's structures."]}}